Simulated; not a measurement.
{"formula": "Sr3Au4Zn4", "space_group": "Immm", "property": "relaxed structure and formation energy", "method": {"name": "r²SCAN", "program": "our DFT code", "known_error": "On alloys and other crystals with few anions or none in our tests, it missed measured formation enthalpies by 0.05 eV per atom and volumes by 1.5% on average. Its competing phases and elements may have used any of our builds. Put on one zero, their energies agreed within 0.13 meV per atom in nine of ten, but about one magnetic run in fifty ended in another state."}, "notes": ["A learned potential took the relaxation's first steps, and DFT finished it. No distortion of lower symmetry was looked for, except any that an order of spins or orbitals brings, so the crystal may be unstable against one.", "The values with spin–orbit coupling rest on a further run, with no atom moved. All the others leave it out. In our tests on six compounds, our DFT code and VASP differed by 0.01 eV per atom on average in the coupling's effect on the formation energy.", "The hull is built from a list of measured and predicted phases of these elements, in the same method. Most of those were relaxed by a learned potential and then loosely by DFT, which in a few left the potential's cell as it was.", "In our tests the cohesive energies of 22 transition metals missed by 0.4 eV per atom on average, and a compound carries its elements' errors in proportion.", "The states at the Fermi level are averaged over about 0.1 eV.", "A label such as Sr1 counts that element's sites, in the structure's order.", "The formation energy is relative to fcc Sr (ferromagnetic in r²SCAN, unlike the real metal; the moments lower that metal by about 8 meV per Sr atom), fcc Au and hcp Zn.", "Our list of phases has no other structure of this formula, so none was compared."], "structure": {"cell": {"a": 4.263, "b": 4.475, "c": 26.964}, "sites": [["Sr", "2a", 0, 0, 0], ["Sr", "4j", 0.5, 0, 0.3515], ["Au", "4i", 0, 0, 0.4476], ["Au", "4j", 0.5, 0, 0.1952], ["Zn", "4i", 0, 0, 0.2511], ["Zn", "4j", 0.5, 0, 0.0994]], "relaxed_in": "r²SCAN", "before_relaxation": {"source": "a calculated one from the Open Quantum Materials Database", "space_group": "Immm", "cell": {"a": 4.283, "b": 4.543, "c": 27.246}, "sites": [["Sr", "2a", 0, 0, 0], ["Sr", "4j", 0.5, 0, 0.3513], ["Au", "4i", 0, 0, 0.4475], ["Au", "4j", 0.5, 0, 0.195], ["Zn", "4i", 0, 0, 0.2516], ["Zn", "4j", 0.5, 0, 0.099]]}}, "values": {"formation_energy_eV_per_atom": -0.598, "energy_above_hull_meV_per_atom": 0, "cohesive_energy_eV_per_atom": 2.87, "band_gap_eV": 0.0, "states_at_fermi_level_per_eV_per_atom": 0.49, "unenhanced_sommerfeld_coefficient_mJ_per_K2_per_mol_of_atoms": 1.16, "density_g_per_cm3": 8.47, "volume_Å3_per_atom": 23.38, "magnetic_order": "none", "formation_energy_with_spin_orbit_eV_per_atom": -0.609, "band_gap_with_spin_orbit_eV": 0.0, "states_at_fermi_level_with_spin_orbit_per_eV_per_atom": 0.48, "dimensions_of_bonding": 3, "is_polar": false, "nearest_neighbours_Å": {"Au–Zn": 2.57, "Sr–Au": 3.34}, "neighbours": {"Sr1": "8 Au at 3.40 Å and 4 Zn at 3.43 Å", "Sr2": "6 Au (4 at 3.34 and 2 at 3.36 Å) and 8 Zn (4 at 3.36, 2 at 3.45 and 2 at 3.56 Å)", "Au1": "2 Zn at 2.57 Å, 1 Au at 2.83 Å and 6 Sr (2 at 3.36 and 4 at 3.40 Å)", "Au2": "5 Zn (1 at 2.58, 2 at 2.61 and 2 at 2.67 Å) and 4 Sr at 3.34 Å", "Zn1": "4 Au (2 at 2.61 and 2 at 2.67 Å), 4 Zn at 3.09 Å and 4 Sr (2 at 3.45 and 2 at 3.56 Å) [distorted cuboctahedron]", "Zn2": "3 Au (2 at 2.57 and 1 at 2.58 Å) and 6 Sr (4 at 3.36 and 2 at 3.43 Å)"}, "lowest_mixture_of_other_formulas": [{"formula": "Sr3Au4Zn2", "space_group": "C2/m", "share_of_atoms": 0.707, "formation_energy_eV_per_atom": -0.69, "structure_is_from": "OQMD"}, {"formula": "Sr4Zn51", "space_group": "R-3", "share_of_atoms": 0.17, "formation_energy_eV_per_atom": -0.219, "structure_is_from": "the Materials Project"}, {"formula": "SrAu2Zn2", "space_group": "I4/mmm", "share_of_atoms": 0.123, "formation_energy_eV_per_atom": -0.558, "structure_is_from": "OQMD"}], "energy_above_that_mixture_meV_per_atom": -4}, "notes_on_the_results": {"notes": ["The relaxed crystal is itself among the listed phases, one from OQMD.", "No lower state came from starting with parallel spins."]}, "run_times": {"relaxation_and_ground_state": ["The learned potential PET-MAD, first guess at the structure, which DFT may not use (11 atoms): 12 s on 4 vCPUs (AMD EPYC).", "Our DFT code, r²SCAN single point, 4 runs (11 atoms): from 11 s (120 k-points, light settings) to 19 s (120 k-points, spin-polarised, light settings) on 4 vCPUs (AMD EPYC), summing to 65 s.", "Our DFT code, r²SCAN single point (11 atoms, 400 k-points): 12 s on 16 vCPUs (AMD EPYC).", "Our DFT code, r²SCAN relaxation (11 atoms, 144 k-points, 4 steps): 8 s on 16 vCPUs (AMD EPYC).", "Our DFT code, r²SCAN single point with band energies (11 atoms, 200 k-points, bands at 171 k-points): 21 s on 16 vCPUs (AMD EPYC).", "Our DFT code, r²SCAN single point with density of states (11 atoms, 147 k-points, 1,176-point k-mesh for the density of states): 16 s on 16 vCPUs (AMD EPYC).", "Our DFT code, r²SCAN+SOC single point with density of states (11 atoms, 147 k-points, 1,176-point k-mesh for the density of states): 47 s on 16 vCPUs (AMD EPYC).", "Together these used 33 vCPU-minutes."]}}